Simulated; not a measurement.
{"formula": "CsAgTcBr6", "space_group": "P312", "property": "relaxed structure and formation energy", "method": {"name": "r²SCAN+rVV10", "program": "dft"}, "notes": ["A learned potential took the relaxation's first steps, and DFT finished it. No distortion of lower symmetry was looked for, except any that an order of spins or orbitals brings, so the crystal may be unstable against one.", "The hull is built from a list of measured and predicted phases of these elements, in the same method. Most of those were relaxed by a learned potential and then loosely by DFT, which in a few left the potential's cell as it was.", "In our tests the cohesive energies of 22 transition metals missed by 0.4 eV per atom on average, and a compound carries its elements' errors in proportion.", "The density takes Tc's mass number as 98.", "The formation energy is relative to bcc Cs, fcc Ag, hcp Tc and solid Br₂.", "Our list of phases has no other structure of this formula, so none was compared.", "Technetium has no stable isotope, so this crystal is radioactive.", "Its gap is called direct or indirect in the zone of the magnetic cell, which is twice as large as the crystal's primitive cell and folds its bands.", "Without a U, the gap in r²SCAN+rVV10 of a compound with moments on an open d shell can be several times too narrow.", "r²SCAN+rVV10 can choose the wrong magnetic order, or give one to a crystal that really has none."], "structure": {"cell": {"a": 7, "c": 7.876}, "sites": [["Cs", "1a", 0, 0, 0], ["Ag", "1d", "1/3", "2/3", 0.5], ["Tc", "1f", "2/3", "1/3", 0.5], ["Br", "6l", 0.3805, 0.0344, 0.6861]], "relaxed_in": "r²SCAN+rVV10", "before_relaxation": {"source": "a calculated one from the Alexandria database", "space_group": "P312", "cell": {"a": 7.228, "c": 7.899}, "sites": [["Cs", "1a", 0, 0, 0], ["Ag", "1d", "1/3", "2/3", 0.5], ["Tc", "1f", "2/3", "1/3", 0.5], ["Br", "6l", 0.3911, 0.0374, 0.6862]]}}, "values": {"formation_energy_eV_per_atom": -0.854, "energy_above_hull_meV_per_atom": 90, "cohesive_energy_eV_per_atom": 3.02, "band_gap_eV": 1.25, "gap_is_direct": false, "least_direct_gap_eV": 1.27, "density_g_per_cm3": 4.06, "volume_Å3_per_atom": 37.13, "magnetic_order": "antiferromagnetic", "kind_of_order_is_decided_in_this_method": true, "net_moment_μB_per_formula_unit": 0.0, "dimensions_of_bonding": 3, "is_polar": false, "nearest_neighbours_Å": {"Tc–Br": 2.52, "Ag–Br": 2.83, "Cs–Br": 3.55}, "neighbours": {"Cs": "6 Br at 3.55 Å [CsBr₆ octahedron, angles 77 to 108°]", "Ag": "6 Br at 2.83 Å [AgBr₆ octahedron, angles 76 to 96°]", "Tc": "6 Br at 2.52 Å [TcBr₆ octahedron]", "Br": "1 Tc at 2.52 Å, 1 Ag at 2.83 Å (Tc–Br–Ag 98°) and 1 Cs at 3.55 Å"}, "lowest_mixture_of_other_formulas": [{"formula": "Ag2TcBr6", "space_group": "R-3", "share_of_atoms": 0.5, "formation_energy_eV_per_atom": -0.522, "structure_is_from": "our own calculations"}, {"formula": "Cs2TcBr6", "space_group": "Fm-3m", "share_of_atoms": 0.5, "formation_energy_eV_per_atom": -1.366, "structure_is_by_analogy": true}], "energy_above_that_mixture_meV_per_atom": 90}, "notes_on_the_results": {"notes": ["Through its 6 Br, Ag shares edges with 3 Tc. Through its 6 Br, Tc shares edges with 3 Ag. That count leaves out Cs."], "on_the_method": {"known_error": "On compounds with a large volume per atom in our tests, it missed measured formation enthalpies by 0.06 eV per atom and volumes by 1.7% on average. Its competing phases and elements may have used any of our builds. Put on one zero, their energies agreed within 0.13 meV per atom in nine of ten, but about one magnetic run in fifty ended in another state."}}, "run_times": {"relaxation_and_ground_state": ["The learned potential PET-MAD, first guess at the structure, which DFT may not use (9 atoms): 8 s on 4 vCPUs (AMD EPYC).", "r²SCAN+rVV10 single point, 7 runs: from 5 s (9 atoms, 3×3×3 k-mesh, light settings) to 23 s (9 atoms, 48 k-points, spin-polarised) on 4 vCPUs, summing to 89 s.", "r²SCAN+rVV10 relaxation, 4 runs (spin-polarised): from 10 s (9 atoms, 192 k-points, 2 steps) to 49 s (18 atoms, 96 k-points, 3 steps) on 16 vCPUs, summing to 85 s.", "r²SCAN+rVV10 single point with band energies, 2 runs (18 atoms, 96 k-points, spin-polarised): 43 s (bands at 28 k-points) and 78 s (bands at 51 k-points) on 16 vCPUs (Intel Xeon).", "Together these used 61 vCPU-minutes."]}}